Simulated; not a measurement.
{"formula": "KNa2In3Cl6", "space_group": "C2/m", "property": "spin–orbit splittings at the band edges", "method": {"name": "r²SCAN with spin–orbit coupling", "program": "dft", "known_error": "In our tests on 11 semiconductors with no atom heavier than tellurium, r²SCAN's split-off energies were typically 5% under the measured ones (in Carrier and Wei, arXiv:cond-mat/0403409), while its gaps are usually too narrow, and its spin splittings have had only one test against measurement (Sakano et al., arXiv:1205.3005)."}, "notes": ["The bands, and so the gap, were made self-consistent with spin–orbit coupling, with no atom moved.", "The crystal has an inversion, which with time reversal keeps every level twofold, so no band's spins are split.", "Coordinates of k are in the reciprocal axes of the conventional cell.", "The remaining notes are on the crystal's structure and ground state.", "The gap of a halide in r²SCAN+rVV10 is typically 25 to 35% too narrow, by our tests."], "structure": {"cell": {"a": 19.178, "b": 4.158, "c": 8.713, "beta": 105.69}, "sites": [["K", "2a", 0, 0, 0], ["Na", "4i", 0.3251, 0, 0.6654], ["In", "2c", 0, 0, 0.5], ["In", "4i", 0.3356, 0, 0.1908], ["Cl", "4i", 0.1826, 0, 0.1149], ["Cl", "4i", 0.1776, 0, 0.5619], ["Cl", "4i", 0.4703, 0, 0.7394]], "relaxed_in": "r²SCAN+rVV10", "starting_structure": "a calculated one from the Alexandria database"}, "values": {"r²SCAN_gap_without_the_coupling_eV": 2.92, "r²SCAN_gap_with_the_coupling_eV": 2.9, "valence_top_at": "zone-boundary point k = (0, 0, 0.5)", "conduction_bottom_at": "zone-boundary point k = (0.5, 0.5, 0)", "valence_spin_splitting_meV": 0, "valence_spin_splitting_coefficient_α_eV_Å": 0, "conduction_spin_splitting_meV": 0, "conduction_spin_splitting_coefficient_α_eV_Å": 0}, "ground_state": {"method": "r²SCAN+rVV10", "program": "dft", "energy_above_hull_meV_per_atom": 71, "magnetic_order": "none"}, "notes_on_the_results": {"notes": ["Without the coupling, neither edge is a threefold level that lies clear of the other bands, so no split-off energy is given."]}, "run_times": {"this_property": ["r²SCAN single point, 2 runs (12 atoms): 10 s (36 k-points) and 20 s (135 k-points) on 4 vCPUs (Intel Xeon).", "r²SCAN single point with band energies (12 atoms, 36 k-points, bands at 66 k-points): 8 s on 16 vCPUs (Intel Xeon).", "r²SCAN single point with band energies (12 atoms, 36 k-points, bands at 35 k-points): 53 s on 4 vCPUs (Intel Xeon).", "r²SCAN+SOC single point with band energies (12 atoms, 36 k-points, with a search for the band edges over many further k-points): 9 s on 16 vCPUs (AMD EPYC).", "Together these used 10 vCPU-minutes."]}}